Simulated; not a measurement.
{"formula": "Zr5MoRh4", "space_group": "P4/mmm", "property": "electric field gradients and quadrupole couplings", "method": {"name": "r²SCAN", "program": "dft", "known_error": "In our tests on 74 crystals, 83 quadrupole couplings of various elements lay typically 10% from the measured ones, and within 25% four times in five, though small ones can be far off."}, "notes": ["The gradients are for atoms at rest. Vzz is the tensor's principal value of largest size. A coupling is the size of eQVzz/h, for the isotope's tabulated quadrupole moment Q (Stone, IAEA, INDC(NDS)-0833, 2021). A site's number counts its element's sites in the structure's order."], "structure": {"cell": {"a": 3.331, "c": 16.068}, "sites": [["Zr", "1a", 0, 0, 0], ["Zr", "2g", 0, 0, 0.1986], ["Zr", "2g", 0, 0, 0.4001], ["Mo", "1d", 0.5, 0.5, 0.5], ["Rh", "2h", 0.5, 0.5, 0.0988], ["Rh", "2h", 0.5, 0.5, 0.2926]], "relaxed_in": "r²SCAN", "starting_structure": "a calculated one from the Alexandria database"}, "values": {"sites": {"Zr1": {"Vzz_1e21_V_per_m2": 2.44, "asymmetry": 0.0, "isotope": "91Zr", "quadrupole_coupling_size_MHz": 10.4, "highest_NQR_line_MHz": 3.11}, "Zr2": {"Vzz_1e21_V_per_m2": 2.85, "asymmetry": 0.0, "isotope": "91Zr", "quadrupole_coupling_size_MHz": 12.1, "highest_NQR_line_MHz": 3.63}, "Zr3": {"Vzz_1e21_V_per_m2": 1.25, "asymmetry": 0.0, "isotope": "91Zr", "quadrupole_coupling_size_MHz": 5.33, "highest_NQR_line_MHz": 1.6}, "Mo": {"Vzz_1e21_V_per_m2": 8.79, "asymmetry": 0.0, "Vzz_axis": "along c", "isotope": "95Mo", "quadrupole_coupling_size_MHz": 4.68, "highest_NQR_line_MHz": 1.4}, "Rh1": {"Vzz_1e21_V_per_m2": -2.49, "asymmetry": 0.0}, "Rh2": {"Vzz_1e21_V_per_m2": -5.4, "asymmetry": 0.0}}}, "ground_state": {"method": "r²SCAN", "program": "dft", "energy_above_hull_meV_per_atom": 42, "magnetic_order": "none"}, "notes_on_the_results": {"notes": ["By Löwdin's projections, Mo's d orbitals hold 5.52 electrons, and dxy + dx²−y² − (dxz + dyz)/2 − dz² is −0.01, with z along the axis of Vzz. These counts move charge from anions to cations, so they compare only between sites with like neighbours, and to about 0.03 electron. A positive imbalance makes Vzz more positive, but uneven p orbitals, which aren't counted, often outweigh it.", "At Zr1, Zr2, Zr3, Rh1 and Rh2, a coarser mesh of k-points may change the gradient by up to a quarter, or by 0.04 × 10²¹ V/m² where it is small."]}, "run_times": {"this_property": ["r²SCAN single point with electric field gradients (10 atoms, 2,312 k-points): 17 s on 16 vCPUs (AMD EPYC).", "r²SCAN single point with electric field gradients (10 atoms, 1,024 k-points): 27 s on 4 vCPUs (AMD EPYC).", "r²SCAN single point (10 atoms, 484 k-points): 28 s on 4 vCPUs (AMD EPYC).", "Together these used 8.2 vCPU-minutes."]}}